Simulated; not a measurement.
{"material": "amorphous B₅₂C₃₈Si₁₀ at 2.845 g/cm³", "family": "covalent amorphous films", "design": {"base": "B", "second": "C", "second_percent": 38, "third": "Si", "third_percent": 10, "fourth": null, "fourth_percent": 0, "packing": 105}, "nominal_atomic_percent": {"B": 52.0, "C": 38.0, "Si": 10.0}, "method": "One cell of this glass, which learned potentials quenched from the melt and DFT then relaxed. One cell's values scatter about the glass's. Springs hindered gas molecules from forming while it was hot, and where there is Si they also hinder any O from bonding to C or H. The density is an input. So fast a quench leaves far more dangling bonds than a real film has, and the composition may really crystallise or unmix. VASP then calculated the cells in r²SCAN+rVV10 at one k-point, without spin. A cell counts as relaxed if no force is over 0.15 eV/Å. A learned potential proposes how the ions follow a strain or a field, and directions in which it slides are pinned. That can leave one cell's modulus a fifth too high. The moduli are Voigt's averages, an upper bound. Neighbours are counted within 0.4 Å of the sum of their covalent radii but not across four-membered rings, and their means are over the atoms other than hydrogen. The mean bond length averages each kind of bond's median, and leaves out bonds to hydrogen. The formation energy is from the elements' crystals and molecules, whose runs had their own cutoff and k-meshes, with no correction. The electrons' responses are plain r²SCAN's. The spectrum is of independent electrons on a finer mesh, with the empty bands raised by HSE06's shift. The index is at 633 nm, from ε∞ in a finite field, with that spectrum's dispersion. A defect's absorption can pull a cell's index below √ε∞.", "check_against_measurements": {"summary": "Against measurements on deposited films, at their measured densities, this method's mean error, and its root-mean-square error in a change, were: Young's modulus 15% high and 31% (9 cases, and 4 with no value); index 31% high and 76% (10 cases, and 7 with no value); dielectric constant κ 4% low and 23% (13 cases, and 1 with no value). Over amorphous materials of all sorts, they were 1% high and 2% for 50 bond lengths, and 1% high and 13% for 53 coordination numbers. The index did no better than predicting no change. No formation energy or thermal conductivity was compared.", "properties": {"Young's modulus": {"bar": "missed, with an error in a change of 31%, against a bar of 22% and 143% for predicting no change", "least_change_taken_as_resolved": "37%"}, "dielectric constant κ": {"bar": "missed, with an error in a change of 23%, against a bar of 15% and 40% for predicting no change", "least_change_taken_as_resolved": "27%"}, "mean bond length": {"bar": "missed, with an error in a change of 2.7% among films, against a bar of 2% and 22% for predicting no change", "least_change_taken_as_resolved": "4%"}, "mean coordination number": {"bar": "missed, with an error in a change of 13% (15% among films), against a bar of 10% and 69% for predicting no change", "least_change_taken_as_resolved": "17%"}}, "failed": {"refractive index": "an error in a change of 76%, against a bar of 3.5% and 18% for predicting no change"}}, "atoms_in_the_cell": {"B": 52, "C": 38, "Si": 10}, "density_g_per_cm3": 2.845, "youngs_modulus_gpa": 394.724, "mean_coordination": 4.7, "mean_bond_length_angstrom": 1.713, "formation_energy_ev_per_atom": 0.286, "pressure_gpa": 17.731, "bulk_modulus_gpa": 274.128, "shear_modulus_gpa": 156.635, "hse06_gap_between_levels_at_gamma_ev": 0.689, "failures": ["It gave no response to a field. Its ε∞ was very uneven or far too large, as a level in the gap can make it, and is left out."], "structure_from_the_learned_potential": {"cubic_cell_side_angstrom": 9.119, "positions_angstrom": {"B": [[5.151, 2.022, 3.771], [3.668, 3.992, 8.45], [7.157, 8.35, 7.964], [7.287, 7.648, 0.509], [1.545, 1.947, 7.791], [0.696, 8.547, 9.024], [1.776, 7.77, 1.128], [6.717, 5.445, 2.236], [4.169, 3.555, 5.786], [6.3, 4.744, 5.651], [1.815, 4.274, 3.592], [8.574, 7.453, 7.038], [0.054, 2.493, 2.851], [7.829, 8.707, 5.368], [2.498, 8.566, 3.927], [2.674, 5.171, 1.514], [8.17, 1.492, 8.726], [2.225, 0.165, 2.346], [5.997, 8.58, 5.644], [1.177, 4.665, 9.005], [7.724, 5.212, 4.672], [0.978, 7.814, 4.49], [5.009, 8.574, 4.357], [3.212, 2.062, 7.838], [2.297, 2.615, 1.772], [6.659, 3.06, 3.55], [8.243, 6.165, 0.268], [4.651, 1.549, 2.119], [1.867, 3.334, 6.698], [8.999, 5.657, 2.379], [6.708, 1.371, 3.988], [5.339, 3.253, 1.458], [8.2, 3.594, 7.715], [6.216, 2.907, 0.054], [5.545, 7.2, 0.222], [0.377, 1.108, 0.785], [7.051, 7.439, 6.364], [0.394, 4.091, 6.419], [8.618, 8.539, 2.578], [5.855, 8.739, 2.159], [8.865, 3.568, 0.891], [8.713, 3.84, 4.944], [1.211, 5.98, 5.515], [7.62, 5.85, 6.327], [0.978, 2.927, 5.294], [7.058, 3.169, 6.367], [1.373, 6.432, 3.263], [5.621, 7.661, 7.142], [8.848, 6.992, 3.427], [1.055, 7.525, 6.224], [2.394, 8.143, 7.089], [5.675, 1.347, 8.585]], "C": [[0.767, 2.494, 1.426], [7.748, 5.857, 3.284], [4.079, 2.471, 4.723], [5.443, 0.543, 3.337], [7.175, 3.675, 4.867], [7.77, 1.964, 2.996], [0.067, 5.119, 0.911], [2.675, 4.927, 0.024], [2.83, 3.954, 2.469], [6.993, 4.638, 7.177], [0.779, 8.917, 1.669], [8.718, 8.401, 4.129], [8.579, 7.563, 8.635], [3.374, 3.439, 7.073], [2.329, 6.577, 6.583], [3.864, 7.642, 4.186], [7.291, 8.481, 1.791], [1.489, 1.716, 6.016], [0.644, 3.37, 3.895], [8.958, 5.309, 5.71], [5.977, 4.118, 2.531], [2.193, 6.546, 1.945], [2.294, 8.093, 8.76], [4.986, 3.824, 0.051], [0.479, 0.933, 8.308], [5.79, 1.73, 1.016], [4.795, 4.885, 5.205], [7.763, 3.0, 9.058], [0.766, 3.699, 7.85], [6.723, 6.103, 0.743], [6.925, 1.628, 6.648], [6.895, 0.864, 5.468], [3.144, 1.317, 1.72], [6.998, 0.826, 7.923], [4.791, 8.098, 1.23], [2.072, 5.515, 4.358], [4.859, 6.63, 8.007], [4.299, 1.034, 8.078]], "Si": [[2.893, 1.118, 4.958], [7.438, 1.131, 1.475], [4.403, 4.039, 3.505], [3.535, 6.172, 5.166], [3.565, 7.555, 2.439], [3.587, 0.135, 0.382], [5.886, 5.196, 8.472], [0.496, 0.278, 6.528], [3.055, 6.431, 8.208], [4.121, 9.097, 6.611]]}}, "structure_relaxed_by_dft": {"cubic_cell_side_angstrom": 9.119, "positions_angstrom": {"B": [[5.201, 2.017, 3.758], [3.632, 4.017, 8.412], [7.126, 8.319, 8.012], [7.317, 7.624, 0.529], [1.436, 2.164, 8.127], [0.71, 8.559, 9.029], [1.767, 7.743, 1.158], [6.716, 5.405, 2.225], [4.19, 3.528, 5.76], [6.292, 4.792, 5.668], [1.865, 4.347, 3.561], [8.57, 7.486, 7.001], [0.006, 2.602, 2.764], [7.88, 8.643, 5.422], [2.547, 8.478, 3.889], [2.621, 5.166, 1.5], [8.127, 1.453, 8.728], [2.249, 0.147, 2.369], [6.027, 8.59, 5.63], [1.161, 4.6, 8.989], [7.665, 5.287, 4.711], [1.051, 7.904, 4.532], [5.085, 8.563, 4.311], [3.101, 2.157, 7.902], [2.31, 2.611, 1.757], [6.688, 3.067, 3.575], [8.278, 6.121, 0.305], [4.654, 1.53, 2.135], [1.898, 3.203, 6.574], [9.06, 5.131, 2.594], [6.768, 1.372, 3.987], [5.264, 3.23, 1.509], [8.152, 3.579, 7.727], [6.19, 2.945, 0.1], [5.599, 7.217, 0.187], [0.348, 1.061, 0.796], [7.024, 7.421, 6.395], [0.48, 4.118, 6.333], [8.619, 8.606, 2.621], [5.872, 8.665, 2.198], [8.829, 3.525, 0.881], [8.711, 3.92, 4.922], [1.206, 6.053, 5.509], [7.601, 5.843, 6.373], [0.983, 3.06, 5.109], [6.967, 3.145, 6.39], [1.498, 6.502, 3.364], [5.578, 7.653, 7.131], [8.876, 6.848, 3.517], [1.084, 7.592, 6.233], [2.402, 8.188, 7.136], [5.601, 1.309, 8.583]], "C": [[0.786, 2.463, 1.389], [7.777, 5.805, 3.251], [4.075, 2.523, 4.618], [5.478, 0.553, 3.312], [7.192, 3.689, 4.892], [7.832, 1.922, 2.989], [0.064, 5.043, 0.983], [2.63, 4.939, 0.0], [2.829, 3.954, 2.435], [6.98, 4.611, 7.201], [0.774, 8.882, 1.693], [8.731, 8.295, 4.129], [8.613, 7.528, 8.629], [3.372, 3.464, 7.028], [2.379, 6.662, 6.581], [3.927, 7.623, 4.168], [7.301, 8.442, 1.832], [1.435, 1.746, 5.679], [0.46, 3.749, 3.637], [8.963, 5.37, 5.745], [5.957, 4.103, 2.565], [2.157, 6.531, 1.971], [2.289, 8.102, 8.807], [4.934, 3.825, 0.067], [0.451, 0.961, 8.276], [5.786, 1.757, 1.004], [4.806, 4.893, 5.246], [7.728, 2.989, 9.06], [0.723, 3.633, 7.79], [6.76, 6.071, 0.761], [6.905, 1.621, 6.672], [6.966, 0.857, 5.48], [3.141, 1.3, 1.763], [6.931, 0.782, 7.951], [4.818, 8.073, 1.218], [2.132, 5.536, 4.406], [4.848, 6.614, 8.003], [4.207, 1.105, 8.06]], "Si": [[2.963, 1.095, 4.882], [7.413, 1.103, 1.461], [4.374, 4.071, 3.521], [3.583, 6.193, 5.208], [3.623, 7.477, 2.413], [3.601, 0.139, 0.397], [5.856, 5.187, 8.503], [0.567, 0.373, 6.509], [3.036, 6.446, 8.226], [4.077, 0.023, 6.591]]}}, "run_times": ["melt and quenches on learned NEPs in LAMMPS, and an anneal on PET-MAD-S 1.6, 6 runs (100 atoms): 4,253 to 4,502 s each on 4 vCPUs (AMD EPYC).", "r²SCAN+rVV10 relaxation in VASP, 6 runs (100 atoms): 346 to 631 s each on 16 vCPUs (AMD EPYC, Intel Xeon).", "r²SCAN response to a field in VASP, 4 runs (100 atoms): 470 to 754 s each on 16 vCPUs (AMD EPYC, Intel Xeon).", "r²SCAN+rVV10 force constants in VASP, 4 runs (100 atoms): 359 to 436 s each on 16 vCPUs (AMD EPYC, Intel Xeon).", "r²SCAN+rVV10 elastic constants in VASP, 5 runs (100 atoms): 335 to 1,087 s each on 16 vCPUs (AMD EPYC, Intel Xeon).", "HSE06 levels in VASP, 4 runs (100 atoms): 33 to 59 s each on 16 vCPUs (AMD EPYC, Intel Xeon).", "r²SCAN optical spectrum in VASP, 4 runs (100 atoms): 114 to 365 s each on 16 vCPUs (AMD EPYC, Intel Xeon).", "r²SCAN+rVV10 elastic constants in VASP, with no result: 223 s on 16 vCPUs (AMD EPYC)."]}